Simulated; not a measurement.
{"formula": "VMoB4", "space_group": "Immm", "property": "orbital make-up of the electronic states", "method": {"name": "r²SCAN, with Löwdin's projections of the states", "program": "our DFT code", "known_error": "In our tests on 61 crystals, our DFT code and VASP agreed within 0.05 eV on a centre and 1 point on a share nine times in ten, but another choice of orbitals often changes a share by 10 to 60% of itself, and typically moves a centre by 0.1 eV, or by 0.3 for an early metal's d and 0.7 for a metal's p."}, "notes": ["Our DFT code projects the states on free atoms' orbitals, made orthogonal by Löwdin's method, and our own script averages over energy, so counts and shares are approximate.", "A shell's centre is the mean energy of the middle 80% of its filled states, over all its element's atoms, and its marks are the means around their 10% and 90% points. Its count includes its share of the bonds, so a formally empty shell has one too.", "Energies are from the Fermi level, and states are counted down to −17 eV. A shell may have gaps between its marks, so its centre is a mean and needn't be a level. Weight in a distant band can pull a mark far out, and the centre too.", "Densities of states are of both spins, and are converged to about 5%, except beside narrow peaks and in dips. Those at the Fermi level are averaged over about 0.1 eV, so beside a steep edge they take in its tail.", "The rest of the states lies in shells that aren't named, such as most elements' outer s, or in no orbital, as between the atoms. Most metals' empty p shells aren't projected on, so their neighbours' counts and shares take in part of that weight."], "caution": "The crystal's structure or ground state is in some doubt; see the notes after the results.", "structure": {"cell": {"a": 3.023, "b": 5.246, "c": 6.263}, "sites": [["V", "2a", 0, 0, 0], ["Mo", "2c", 0.5, 0.5, 0], ["B", "8l", 0, 0.3339, 0.2541]], "relaxed_in": "r²SCAN", "starting_structure": "a calculated one from the Alexandria database"}, "values": {"filled_shells": {"V 3d": {"electrons_per_atom": 3.9, "centre_eV": -3.29, "lower_mark_eV": -7.8, "upper_mark_eV": -0.4}, "Mo 4d": {"electrons_per_atom": 5.1, "centre_eV": -4.6, "lower_mark_eV": -9.9, "upper_mark_eV": -0.7}, "B 2p": {"electrons_per_atom": 2.5, "centre_eV": -6.58, "lower_mark_eV": -11.3, "upper_mark_eV": -3.4}}, "states_at_the_fermi_level_per_eV_per_atom": 0.42, "mean_states_per_eV_per_atom_in_ranges_from_the_fermi_level": {"−1.5 to 0 eV": 0.29, "−0.3 to 0 eV": 0.34, "0 to 0.3 eV": 0.46, "0 to 1.5 eV": 0.71}, "shares_at_the_fermi_level_percent": {"V 3d": 48, "Mo 4d": 31, "B 2p": 18, "the rest": 3}, "states_at_the_fermi_level_per_eV_per_atom_of_its_element": {"V 3d": 1.21, "Mo 4d": 0.76, "B 2p": 0.11}}, "ground_state": {"method": "r²SCAN", "program": "our DFT code", "energy_above_hull_meV_per_atom": 94, "magnetic_order": "antiferromagnetic", "kind_of_order_is_decided_in_this_method": false}, "notes_on_the_results": {"notes": ["Within 1.5 eV of the Fermi level the density of states, per eV and atom and averaged over about 0.1 eV, is highest (0.94) at +1.20 eV. Within 1.5 eV of the Fermi level it is lowest (0.21) at the lower end of that range.", "The remaining notes are on the crystal's structure and ground state.", "The magnetic order is undecided, since the lowest states are too close to rank with confidence. Only some starts reach its moments, and DFT often gives such a metal moments that the real one lacks, so this one's may not be real."]}, "run_times": {"this_property": ["Our DFT code, r²SCAN single point with density of states (12 atoms, 567 k-points, 3,328-point k-mesh for the density of states, spin-polarised): 94 s on 16 vCPUs (Intel Xeon)."]}}